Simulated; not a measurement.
{"formula": "V4GeAsN2", "space_group": "P-6m2", "property": "orbital make-up of the electronic states", "method": {"name": "r²SCAN, with Löwdin's projections of the states", "program": "our DFT code", "known_error": "In our tests on 61 crystals, our DFT code and VASP agreed within 0.05 eV on a centre and 1 point on a share nine times in ten, but another choice of orbitals often changes a share by 10 to 60% of itself, and typically moves a centre by 0.1 eV, or by 0.3 for an early metal's d and 0.7 for a metal's p."}, "notes": ["Our DFT code projects the states on free atoms' orbitals, made orthogonal by Löwdin's method, and our own script averages over energy, so counts and shares are approximate.", "A shell's centre is the mean energy of the middle 80% of its filled states, over all its element's atoms, and its marks are the means around their 10% and 90% points. Its count includes its share of the bonds, so a formally empty shell has one too.", "What a shell has below the lowest energy that is counted, as in the 2s bands of N, O and F, is left out, so its count can be short.", "Energies are from the Fermi level, and states are counted down to −12 eV, or −17 for Ge 4s and As 4s. A shell may have gaps between its marks, so its centre is a mean and needn't be a level. Weight in a distant band can pull a mark far out, and the centre too.", "Densities of states are of both spins, and are converged to about 5%, except beside narrow peaks and in dips. Those at the Fermi level are averaged over about 0.1 eV, so beside a steep edge they take in its tail.", "The rest of the states lies in shells that aren't named, such as most elements' outer s, or in no orbital, as between the atoms. Most metals' empty p shells aren't projected on, so their neighbours' counts and shares take in part of that weight.", "The remaining notes are on the crystal's structure and ground state.", "r²SCAN can give a metal moments that are too large, or that the real one lacks, and can choose the wrong order."], "values": {"filled_shells": {"V 3d": {"electrons_per_atom": 3.8, "centre_eV": -2.69, "lower_mark_eV": -6.5, "upper_mark_eV": -0.4}, "Ge 4s": {"electrons_per_atom": 1.5, "centre_eV": -9.12, "lower_mark_eV": -11.6, "upper_mark_eV": -5.1}, "Ge 4p": {"electrons_per_atom": 2.9, "centre_eV": -3.69, "lower_mark_eV": -8.1, "upper_mark_eV": -1.4}, "As 4s": {"electrons_per_atom": 1.6, "centre_eV": -12.12, "lower_mark_eV": -14.0, "upper_mark_eV": -8.2}, "As 4p": {"electrons_per_atom": 3.5, "centre_eV": -4.26, "lower_mark_eV": -6.9, "upper_mark_eV": -1.3}, "N 2p": {"electrons_per_atom": 4.1, "centre_eV": -6.26, "lower_mark_eV": -7.4, "upper_mark_eV": -4.6}}, "states_at_the_fermi_level_per_eV_per_atom": 0.6, "mean_states_per_eV_per_atom_in_ranges_from_the_fermi_level": {"−1.5 to 0 eV": 0.58, "−0.3 to 0 eV": 0.51, "0 to 0.3 eV": 0.78, "0 to 1.5 eV": 0.77}, "shares_at_the_fermi_level_percent": {"V 3d": 87, "N 2p": 4, "Ge 4p": 3, "As 4p": 3, "the rest": 2}, "states_at_the_fermi_level_per_eV_per_atom_of_its_element": {"V 3d": 1.05, "Ge 4s": 0.011, "Ge 4p": 0.16, "As 4s": 0.011, "As 4p": 0.15, "N 2p": 0.11}}, "structure": {"cell": {"a": 3.052, "c": 11.802}, "sites": [["V", "2g", 0, 0, 0.3425], ["V", "2h", "1/3", "2/3", 0.1695], ["Ge", "1a", 0, 0, 0], ["As", "1d", "1/3", "2/3", 0.5], ["N", "2i", "2/3", "1/3", 0.255]], "relaxed_in": "r²SCAN", "starting_structure": "a calculated one from the Open Quantum Materials Database"}, "ground_state": {"method": "r²SCAN", "program": "our DFT code", "energy_above_hull_meV_per_atom": 103, "magnetic_order": "ferrimagnetic"}, "notes_on_the_results": {"notes": ["Within 1.5 eV of the Fermi level the density of states, per eV and atom and averaged over about 0.1 eV, is highest (1.00) at the upper end of that range. Within 1.5 eV of the Fermi level it is lowest (0.45) at −0.80 eV."]}, "run_times": {"this_property": ["Our DFT code, r²SCAN single point with density of states (8 atoms, 507 k-points, 3,750-point k-mesh for the density of states, spin-polarised): 44 s on 16 vCPUs (AMD EPYC)."]}}